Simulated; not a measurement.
{"formula": "La2ZnTi3O10", "space_group": "I-4m2", "property": "Bader charges", "method": {"name": "r²SCAN, with Bader's analysis of the density", "program": "our DFT code", "known_error": "In our tests on over 100 crystals, our DFT code's and VASP's mean charges of an element differed by 0.01 e in the median, and by about 0.3 e at most, in perchlorates, where our DFT code's match a calculation with all the electrons."}, "notes": ["Sites are numbered by element in the order of the structure's list, and are given only where an element's atoms differ by 0.05 e or more.", "A Bader charge is not an oxidation state: in a salt it's usually smaller, and in an alloy it also counts how the atoms share the space.", "Our own script averages the atoms' charges, and gives any maximum of the density on a bond between two like atoms of a non-metal or metalloid to those atoms.", "The remaining notes are on the crystal's structure and ground state.", "The gap in r²SCAN is typically 20 to 30% too narrow, by our tests."], "structure": {"cell": {"a": 3.822, "c": 26.933}, "sites": [["La", "4e", 0, 0, 0.4196], ["Zn", "2c", 0, 0.5, 0.25], ["Ti", "2a", 0, 0, 0], ["Ti", "4e", 0, 0, 0.1574], ["O", "4e", 0, 0, 0.0719], ["O", "4e", 0, 0, 0.2236], ["O", "4f", 0, 0.5, 0.0008], ["O", "4f", 0, 0.5, 0.1435], ["O", "4f", 0, 0.5, 0.6401]], "relaxed_in": "r²SCAN", "starting_structure": "a calculated one from the Materials Project"}, "values": {"mean_charges_e": {"La": 2.17, "Zn": 1.38, "Ti": 2.33, "O": -1.27}, "charges_of_unlike_sites_e": {"O1": -1.34, "O2": -1.15, "O3": -1.31, "O4": -1.28, "O5": -1.27}, "mean_basin_volumes_Å3": {"La": 17.1, "Zn": 11.4, "Ti": 6.8, "O": 13.1}}, "ground_state": {"method": "r²SCAN", "program": "our DFT code", "energy_above_hull_meV_per_atom": 45, "magnetic_order": "none"}, "run_times": {"this_property": ["Our DFT code, r²SCAN single point with Bader charges (16 atoms, 200 k-points): 29 s on 4 vCPUs (AMD EPYC)."]}}